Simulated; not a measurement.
{"series": "The ions of Zr(NMe2)ₙ(OH), in the gas", "what_changes": "the number of NMe2 ligands, n", "about": "These values are gathered from the members' own records, and the series may have further members that aren't given here. A pair of members is compared in the methods that have both. The methods disagree on it if two put it in opposite orders, each by more than any stated margin, and it's otherwise too close to tell if one is within that margin. Signs are counted likewise. A percentage is null where the mean size is within the margin. Agreement between methods doesn't show that they're right.", "quantities": [{"quantity": "the vertical ionisation energy, in eV", "methods_and_checks": ["Single points in PySCF, in a triple-zeta basis with diffuse functions (quadruple zeta for CCSD(T)), on ωB97X-D3(BJ) structures, with a shared spin–orbit shift and, unless the value is vertical, zero-point energy. A member may never have been made. The check that follows covers only the members that are marked as within it. On 24 measured vertical ionisation energies of transition metals' compounds (d⁰ and d¹⁰ halides and oxides, metallocenes and two carbonyls), ωB97M-V is off by a mean of 0.22 eV (2.3%), which passes the limit of 5% that was set beforehand, as do its trends."], "members": [{"member": "Zr(OH)", "note": "In the reference determinant of B2GP-PLYP-D3(BJ), Zr(OH) is a mixture of spins (⟨S²⟩ is 0.98, against 0.75 for a pure doublet), which makes B2GP-PLYP-D3(BJ) less sure.", "ωB97M-V": 6.22, "PBE0-D3(BJ)": 6.01, "r²SCAN-D4": 6.02, "B2GP-PLYP-D3(BJ)": 6.14, "CCSD(T)": 6.37}, {"member": "Zr(NMe2)(OH)", "note": "The methods disagree on the spin of Zr(NMe2)(OH): the triplet is lower in PBE0-D3(BJ) and r²SCAN-D4, by up to 0.05 eV. The relaxed Zr(NMe2)(OH) is taken as the singlet in every method. In ωB97M-V, Zr(NMe2)(OH) is a mixture of spins (⟨S²⟩ is 0.56, against 0.00 for a pure singlet), and no energy is corrected for that.", "ωB97M-V": 5.91, "PBE0-D3(BJ)": 5.86, "r²SCAN-D4": 5.83, "B2GP-PLYP-D3(BJ)": 5.88, "CCSD(T)": 6.02}, {"member": "Zr(NMe2)2(OH)", "ωB97M-V": 5.59, "PBE0-D3(BJ)": 5.59, "r²SCAN-D4": 5.59, "B2GP-PLYP-D3(BJ)": 5.52}], "agreement": {"margin": 0.05, "all methods": {"on_each_member's_sign": {"agree": 3, "disagree": 0}, "on_each_pair's_order": {"agree": 3, "disagree": 0}}, "PBE0-D3(BJ) against ωB97M-V": {"on_each_member's_sign": {"agree": 3, "disagree": 0}, "on_each_pair's_order": {"agree": 3, "disagree": 0}, "mean_difference": -0.0867, "mean_absolute_difference_as_percent_of_the_mean_size": 1.5, "mean_absolute_difference_in_changes_between_members_as_percent_of_their_mean_size": 33.3}, "r²SCAN-D4 against ωB97M-V": {"on_each_member's_sign": {"agree": 3, "disagree": 0}, "on_each_pair's_order": {"agree": 3, "disagree": 0}, "mean_difference": -0.0933, "mean_absolute_difference_as_percent_of_the_mean_size": 1.6, "mean_absolute_difference_in_changes_between_members_as_percent_of_their_mean_size": 31.7}, "B2GP-PLYP-D3(BJ) against ωB97M-V": {"on_each_member's_sign": {"agree": 3, "disagree": 0}, "on_each_pair's_order": {"agree": 3, "disagree": 0}, "mean_difference": -0.06, "mean_absolute_difference_as_percent_of_the_mean_size": 1.0, "mean_absolute_difference_in_changes_between_members_as_percent_of_their_mean_size": 7.9}, "CCSD(T) against ωB97M-V": {"on_each_member's_sign": {"agree": 2, "disagree": 0}, "on_each_pair's_order": {"agree": 1, "disagree": 0}, "mean_difference": 0.13, "mean_absolute_difference_as_percent_of_the_mean_size": 2.1, "mean_absolute_difference_in_changes_between_members_as_percent_of_their_mean_size": 12.9}}}, {"quantity": "the adiabatic ionisation energy, in eV", "methods_and_checks": ["Single points in PySCF, in a triple-zeta basis with diffuse functions (quadruple zeta for CCSD(T)), on ωB97X-D3(BJ) structures, with a shared spin–orbit shift and, unless the value is vertical, zero-point energy. A member may never have been made. Each ion has the lowest form that any start reached. Other isomers weren't searched for, and may lie lower. The check that follows covers only the members that are marked as within it. On 23 measured adiabatic ionisation energies of transition metals' compounds (small oxides, carbonyls, Cp compounds and three monofluorides), ωB97M-V is off by a mean of 0.22 eV (2.9%), which passes the limit of 5% that was set beforehand, as do its trends."], "members": [{"member": "Zr(OH)", "note": "In the reference determinant of B2GP-PLYP-D3(BJ), Zr(OH) is a mixture of spins (⟨S²⟩ is 0.98, against 0.75 for a pure doublet), which makes B2GP-PLYP-D3(BJ) less sure.", "ωB97M-V": 6.21, "PBE0-D3(BJ)": 5.99, "r²SCAN-D4": 6.0, "B2GP-PLYP-D3(BJ)": 6.13, "CCSD(T)": 6.35}, {"member": "Zr(NMe2)(OH)", "note": "The methods disagree on the spin of Zr(NMe2)(OH): the triplet is lower in PBE0-D3(BJ) and r²SCAN-D4, by up to 0.05 eV. The relaxed Zr(NMe2)(OH) is taken as the singlet in every method. In ωB97M-V, Zr(NMe2)(OH) is a mixture of spins (⟨S²⟩ is 0.56, against 0.00 for a pure singlet), and no energy is corrected for that.", "ωB97M-V": 5.66, "PBE0-D3(BJ)": 5.58, "r²SCAN-D4": 5.55, "B2GP-PLYP-D3(BJ)": 5.56, "CCSD(T)": 5.69}, {"member": "Zr(NMe2)2(OH)", "ωB97M-V": 5.49, "PBE0-D3(BJ)": 5.49, "r²SCAN-D4": 5.49, "B2GP-PLYP-D3(BJ)": 5.43}], "agreement": {"margin": 0.05, "all methods": {"on_each_member's_sign": {"agree": 3, "disagree": 0}, "on_each_pair's_order": {"agree": 3, "disagree": 0}}, "PBE0-D3(BJ) against ωB97M-V": {"on_each_member's_sign": {"agree": 3, "disagree": 0}, "on_each_pair's_order": {"agree": 3, "disagree": 0}, "mean_difference": -0.1, "mean_absolute_difference_as_percent_of_the_mean_size": 1.7, "mean_absolute_difference_in_changes_between_members_as_percent_of_their_mean_size": 30.6}, "r²SCAN-D4 against ωB97M-V": {"on_each_member's_sign": {"agree": 3, "disagree": 0}, "on_each_pair's_order": {"agree": 3, "disagree": 0}, "mean_difference": -0.107, "mean_absolute_difference_as_percent_of_the_mean_size": 1.8, "mean_absolute_difference_in_changes_between_members_as_percent_of_their_mean_size": 29.2}, "B2GP-PLYP-D3(BJ) against ωB97M-V": {"on_each_member's_sign": {"agree": 3, "disagree": 0}, "on_each_pair's_order": {"agree": 3, "disagree": 0}, "mean_difference": -0.08, "mean_absolute_difference_as_percent_of_the_mean_size": 1.4, "mean_absolute_difference_in_changes_between_members_as_percent_of_their_mean_size": 5.6}, "CCSD(T) against ωB97M-V": {"on_each_member's_sign": {"agree": 2, "disagree": 0}, "on_each_pair's_order": {"agree": 1, "disagree": 0}, "mean_difference": 0.085, "mean_absolute_difference_as_percent_of_the_mean_size": 1.4, "mean_absolute_difference_in_changes_between_members_as_percent_of_their_mean_size": 20.0}}}, {"quantity": "the adiabatic electron affinity, in eV", "methods_and_checks": ["Single points in PySCF, in a triple-zeta basis with diffuse functions (quadruple zeta for CCSD(T)), on ωB97X-D3(BJ) structures, with a shared spin–orbit shift and, unless the value is vertical, zero-point energy. A member may never have been made. Each ion has the lowest form that any start reached. Other isomers weren't searched for, and may lie lower. The check that follows covers only the members that are marked as within it. On 36 measured adiabatic electron affinities of transition metals' compounds (mostly oxides and carbonyls, with only two halides), ωB97M-V is off by a mean of 0.20 eV (9.8%), which passes the limit of 12% that was set beforehand, as do its trends."], "members": [{"member": "Zr(OH)", "note": "In the reference determinant of B2GP-PLYP-D3(BJ), Zr(OH) is a mixture of spins (⟨S²⟩ is 0.98, against 0.75 for a pure doublet), which makes B2GP-PLYP-D3(BJ) less sure. In the reference determinant of B2GP-PLYP-D3(BJ), Zr(OH)⁻ is a mixture of spins (⟨S²⟩ is 2.21, against 2.00 for a pure triplet), which makes B2GP-PLYP-D3(BJ) less sure.", "ωB97M-V": 0.44, "PBE0-D3(BJ)": 0.64, "r²SCAN-D4": 0.61, "B2GP-PLYP-D3(BJ)": 0.37, "CCSD(T)": 0.43}, {"member": "Zr(NMe2)(OH)", "note": "The methods disagree on the spin of Zr(NMe2)(OH): the triplet is lower in PBE0-D3(BJ) and r²SCAN-D4, by up to 0.05 eV. The relaxed Zr(NMe2)(OH) is taken as the singlet in every method. In ωB97M-V, Zr(NMe2)(OH) is a mixture of spins (⟨S²⟩ is 0.56, against 0.00 for a pure singlet), and no energy is corrected for that. Its own record has more doubts.", "ωB97M-V": 0.47, "PBE0-D3(BJ)": 0.45, "r²SCAN-D4": 0.4, "B2GP-PLYP-D3(BJ)": 0.48, "CCSD(T)": 0.57}, {"member": "Zr(NMe2)2(OH)", "ωB97M-V": 0.15, "PBE0-D3(BJ)": 0.12, "r²SCAN-D4": 0.12, "B2GP-PLYP-D3(BJ)": 0.23}], "agreement": {"margin": 0.05, "all methods": {"on_each_member's_sign": {"agree": 3, "disagree": 0}, "on_each_pair's_order": {"agree": 2, "disagree": 1}}, "PBE0-D3(BJ) against ωB97M-V": {"on_each_member's_sign": {"agree": 3, "disagree": 0}, "on_each_pair's_order": {"agree": 2, "disagree": 0, "too_close_to_tell": 1}, "mean_difference": 0.05, "mean_absolute_difference_as_percent_of_the_mean_size": 23.6, "mean_absolute_difference_in_changes_between_members_as_percent_of_their_mean_size": 71.9}, "r²SCAN-D4 against ωB97M-V": {"on_each_member's_sign": {"agree": 3, "disagree": 0}, "on_each_pair's_order": {"agree": 2, "disagree": 0, "too_close_to_tell": 1}, "mean_difference": 0.0233, "mean_absolute_difference_as_percent_of_the_mean_size": 25.5, "mean_absolute_difference_in_changes_between_members_as_percent_of_their_mean_size": 75.0}, "B2GP-PLYP-D3(BJ) against ωB97M-V": {"on_each_member's_sign": {"agree": 3, "disagree": 0}, "on_each_pair's_order": {"agree": 2, "disagree": 0, "too_close_to_tell": 1}, "mean_difference": 0.00667, "mean_absolute_difference_as_percent_of_the_mean_size": 15.1, "mean_absolute_difference_in_changes_between_members_as_percent_of_their_mean_size": 46.9}, "CCSD(T) against ωB97M-V": {"on_each_member's_sign": {"agree": 2, "disagree": 0}, "on_each_pair's_order": {"agree": 0, "disagree": 0, "too_close_to_tell": 1}, "mean_difference": 0.045, "mean_absolute_difference_as_percent_of_the_mean_size": 12.1, "mean_absolute_difference_in_changes_between_members_as_percent_of_their_mean_size": null}}}, {"quantity": "the peak of the total cross section for ionisation by electrons, in Å²", "methods_and_checks": ["The binary-encounter-Bethe (BEB) model, on PySCF's Hartree–Fock orbitals with its threshold moved to DFT's ionisation energy, or on G₀W₀'s levels from ωB97X-D3(BJ). Both have core potentials beyond Ne. On 1 measured peak cross section of a transition metal's compound, BEB on Hartree–Fock's levels is off by 0.30 Å² (2.0%), but that is too few to judge."], "members": [{"member": "Zr(OH)", "note": "In the reference determinant of B2GP-PLYP-D3(BJ), Zr(OH) is a mixture of spins (⟨S²⟩ is 0.98, against 0.75 for a pure doublet), which makes B2GP-PLYP-D3(BJ) less sure.", "BEB on Hartree–Fock's levels": 7.91, "BEB on G₀W₀'s levels": 9.22}, {"member": "Zr(NMe2)(OH)", "note": "The methods disagree on the spin of Zr(NMe2)(OH): the triplet is lower in PBE0-D3(BJ) and r²SCAN-D4, by up to 0.05 eV. The relaxed Zr(NMe2)(OH) is taken as the singlet in every method. In ωB97M-V, Zr(NMe2)(OH) is a mixture of spins (⟨S²⟩ is 0.56, against 0.00 for a pure singlet), and no energy is corrected for that.", "BEB on Hartree–Fock's levels": 14.8, "BEB on G₀W₀'s levels": 17.2}, {"member": "Zr(NMe2)2(OH)", "BEB on Hartree–Fock's levels": 22.2, "BEB on G₀W₀'s levels": 25.6}], "agreement": {"BEB on G₀W₀'s levels against BEB on Hartree–Fock's levels": {"on_each_member's_sign": {"agree": 3, "disagree": 0}, "on_each_pair's_order": {"agree": 3, "disagree": 0}, "mean_difference": 2.37, "mean_absolute_difference_as_percent_of_the_mean_size": 15.8, "mean_absolute_difference_in_changes_between_members_as_percent_of_their_mean_size": 14.6}}}, {"quantity": "the mean static electronic polarisability, in Å³", "methods_and_checks": ["ωB97M-V without its VV10 term, in PySCF, with all electrons in x2c-TZVPPall and diffuse functions. The polarisability is the electronic part alone, from the dipole in small static fields. The check that follows covers only the members that are marked as within it. On 16 measured polarisabilities (of hydrides, halides, three metallocenes and OsO4), ωB97M-V is off by a mean of 0.31 Å³ (3.6%), which passes the limit of 6% that was set beforehand, as do its trends."], "members": [{"member": "Zr(OH)", "note": "In the reference determinant of B2GP-PLYP-D3(BJ), Zr(OH) is a mixture of spins (⟨S²⟩ is 0.98, against 0.75 for a pure doublet), which makes B2GP-PLYP-D3(BJ) less sure.", "ωB97M-V": 17.5}, {"member": "Zr(NMe2)(OH)", "note": "The methods disagree on the spin of Zr(NMe2)(OH): the triplet is lower in PBE0-D3(BJ) and r²SCAN-D4, by up to 0.05 eV. The relaxed Zr(NMe2)(OH) is taken as the singlet in every method. In ωB97M-V, Zr(NMe2)(OH) is a mixture of spins (⟨S²⟩ is 0.56, against 0.00 for a pure singlet), and no energy is corrected for that.", "ωB97M-V": 18.0}, {"member": "Zr(NMe2)2(OH)", "ωB97M-V": 19.8}]}]}